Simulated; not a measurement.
{"film": "amorphous InGaZnO₄", "atoms_in_a_cell": {"In": 24, "Ga": 24, "Zn": 24, "O": 96}, "method": "Plane-wave PAW calculations in our DFT code, on periodic amorphous cells of about 72 metal atoms, which a learned potential quenched and r²SCAN relaxed. The other methods are single points there, and the nuclei are at rest. DD-PBE0 has 1/ε∞ of exact exchange, and HISS is a double range-separated hybrid. DD-RSH-CAM has Thomas and Fermi's range here, counting the d shells, which isn't fitted to ε(q) as the published method's is. In the gaps that share is 0.276 and that range 1.28 Å⁻¹, while for ε∞ DD-PBE0's share is 1.11 over r²SCAN's ε∞ of the cell. The structures are from the one k-point (¼, ¼, ¼), and the levels and masses from a 2×2×2 mesh that includes Γ. Permittivities are by perturbation theory, with the field on a shifted 2×2×2 mesh. The middle of the smooth cutoff is at 540 eV, or 510 in the hybrids and 570 in TASK, and the ageing's trials were at 330.", "film's_making": "The film is modelled by 8 cubic, periodic and stoichiometric cells of 168 atoms, with no surface and no hydrogen of their own. A learned potential cooled each from a melt, at 10 K/ps from 1,900 to 700 K, at no pressure. r²SCAN relaxed the cells to zero pressure, though a cube keeps a shear stress of about 1 GPa, and aged them: it put a vacancy (neutral, and +2) or a proton at each O, or a hydride beside each metal atom, relaxed, undid that and relaxed again, and kept any form that was over 0.04 eV lower with no O–O or metal–metal bond. A wider search can still find lower ones. A sputtered or ALD film isn't made so, and its structure may differ.", "definitions": "The gap is from the highest filled level to the lowest empty one. The former is a localised tail state, so it isn't a Tauc gap. An edge's zero is the electrostatic potential within 0.5 Å of the O nuclei, less the free atom's, as a mean. It depends on the PAW datasets, so only changes between films in one method mean anything. Those aren't band offsets, since the zero moves with O's neighbours, as a core level does. The mass is the mean of three at the conduction band's minimum, with no carriers. The ions' part is harmonic and at fixed strain, and one soft mode can raise it greatly, so a film's is its cells' median. A metal atom is bonded to each O within 2.65 Å for In, 2.4 for Ga and 2.5 for Zn. The number of atoms that a state is spread over is the inverse of the sum of their shares' squares. Bragg strength is the mean of the three largest |⟨exp(ik·r)⟩|², and crystal-like atoms are counted by Steinhardt's q₆, each for the more ordered of the cations and the anions. A cell that passed 0.35 or 25% was dropped.", "known_errors": "In one cell of InGaZnO₄, Γ alone gave gaps within 0.05 eV (1.1%) of this mesh's in r²SCAN, TASK, HSE06, PBE0, DD-RSH-CAM and G₀W₀, and finer meshes raised r²SCAN's ε∞ by 0.4%. G₀W₀'s gap there, at Γ, was 21% wider from HSE06 than from r²SCAN. Before any ageing, eight cells of InGaZnO₄ that were three times as large had mean gaps at Γ 11 ± 4% narrower in r²SCAN and 7 ± 2% in HSE06 than eight of this size (with standard errors). So the gap isn't converged in size, probably since a larger cell holds a deeper tail state. In r²SCAN those cells were 1.3 ± 0.8% denser, and their mean bonds 0.1 to 0.2% longer. For ten cells drawn at random across the films, r²SCAN in VASP (at 600 eV, with its own PAW datasets) gave gaps at Γ 1.2 to 2.7% narrower than our DFT code's, and pressures of 0.8 to 1.1 GPa, which our DFT code's stiffnesses turn into 0.8 to 1.2% more volume. With harder datasets, at 750 eV and Γ alone, one of them had −0.6 GPa.", "lab_check": "Against measured films, r²SCAN's densities of InGaZnO₄, In₂O₃ and Ga₂O₃ were 2.3% off and the peaks of six bond lengths 0.9% (root mean squares), within our bars of 5 and 2%. Ten measured gaps, of eight compositions from In:Ga:Zn 1:0:1 to Ga₂O₃, were compared with the nearest of ours. On average HSE06's were 21% too narrow, which misses our bar of 15%, r²SCAN's 56%, TASK's 25% and those of G₀W₀ on r²SCAN 6%, while HISS's were 8% too wide, DD-PBE0's 9% and DD-RSH-CAM's 34%. A measured gap is an extrapolated onset, which leaves out the tail states that set these. HSE06's changes with composition were off by 18% of the measured changes (0.14 eV), within our bar of 50%. With no bar set, for InGaZnO₄ and Ga₂O₃ the root of DD-PBE0's ε∞ was 3 to 5% under the refractive index at 620 to 980 nm, and that ε∞ with the ions' part was 1 and 10% over the static permittivity. The masses and edges weren't checked.", "cell": 3, "structure_in_r²SCAN": {"cube's_side_Å": 12.9211, "positions_Å": ["In 4.196 0.157 9.556", "In 11.755 8.573 6.891", "In 1.436 4.508 10.474", "In 2.381 10.766 12.035", "In 2.921 11.566 2.028", "In 4.857 3.340 10.122", "In 2.926 12.707 5.024", "In 11.303 12.600 3.837", "In 12.403 10.468 9.436", "In 9.775 11.078 6.489", "In 2.847 1.456 12.606", "In 4.434 6.253 9.929", "In 7.445 9.769 1.282", "In 5.678 1.604 7.003", "In 3.040 5.100 7.280", "In 6.641 3.880 4.383", "In 11.485 2.706 2.030", "In 10.112 4.731 6.452", "In 4.204 9.172 3.675", "In 5.617 11.175 6.639", "In 11.790 7.634 10.897", "In 12.111 7.818 1.485", "In 0.216 2.427 5.359", "In 3.723 4.705 0.484", "Ga 4.121 8.180 0.802", "Ga 9.830 8.706 3.889", "Ga 1.541 7.240 5.453", "Ga 12.889 12.632 6.669", "Ga 4.389 9.526 9.607", "Ga 9.694 2.911 12.173", "Ga 7.400 6.660 5.200", "Ga 9.080 1.659 7.562", "Ga 8.893 6.837 0.172", "Ga 7.945 2.457 1.639", "Ga 11.039 4.810 9.973", "Ga 6.237 6.478 2.008", "Ga 0.810 0.107 10.321", "Ga 2.012 3.186 2.323", "Ga 10.275 0.243 10.171", "Ga 1.984 7.565 11.978", "Ga 12.496 11.064 1.515", "Ga 0.850 9.693 3.957", "Ga 7.866 12.761 5.237", "Ga 7.237 9.739 4.270", "Ga 6.750 4.673 12.393", "Ga 9.369 6.830 8.436", "Ga 9.990 0.079 0.608", "Ga 3.543 2.998 4.895", "Zn 9.415 9.872 9.522", "Zn 2.285 10.755 7.745", "Zn 12.229 5.436 3.693", "Zn 7.908 11.579 11.632", "Zn 5.233 11.647 12.113", "Zn 12.065 2.387 8.699", "Zn 0.085 4.905 7.098", "Zn 3.959 5.947 3.948", "Zn 1.696 7.688 8.729", "Zn 2.349 1.953 7.787", "Zn 10.120 9.853 12.595", "Zn 7.363 0.128 9.271", "Zn 6.672 5.004 7.437", "Zn 6.242 1.531 12.171", "Zn 4.917 1.495 2.383", "Zn 9.413 5.706 3.100", "Zn 7.890 3.783 9.584", "Zn 0.196 2.551 12.288", "Zn 6.648 8.135 8.392", "Zn 9.621 2.166 4.357", "Zn 6.741 8.120 11.764", "Zn 11.955 5.223 0.068", "Zn 1.691 6.526 2.326", "Zn 4.683 8.006 6.570", "O 8.658 5.327 4.964", "O 0.547 2.595 1.434", "O 3.159 4.424 9.291", "O 0.013 1.462 7.272", "O 12.488 5.448 11.020", "O 3.628 12.299 0.072", "O 4.812 5.013 11.620", "O 4.361 2.053 8.554", "O 8.441 8.359 8.860", "O 10.790 4.413 2.922", "O 10.317 1.526 8.889", "O 8.147 6.519 1.869", "O 3.691 9.700 1.685", "O 1.019 0.776 12.011", "O 10.877 9.601 10.820", "O 6.103 0.168 5.483", "O 2.849 4.863 2.410", "O 12.030 4.333 5.513", "O 10.332 6.526 9.946", "O 6.564 12.880 11.115", "O 11.416 9.703 1.032", "O 9.545 2.728 6.195", "O 4.149 11.158 10.486", "O 6.212 5.898 3.927", "O 8.930 11.840 9.918", "O 11.363 3.358 12.872", "O 5.500 9.421 5.330", "O 0.180 2.811 10.269", "O 4.384 1.559 11.245", "O 10.553 6.857 6.992", "O 11.582 1.778 3.941", "O 4.986 2.808 3.776", "O 6.742 3.170 11.217", "O 3.571 1.584 6.089", "O 9.636 3.783 10.567", "O 9.921 1.019 11.840", "O 5.818 4.866 1.129", "O 12.910 5.869 1.577", "O 3.754 0.116 3.146", "O 3.302 8.905 11.985", "O 11.964 12.541 9.945", "O 11.492 12.640 1.607", "O 9.070 11.482 0.236", "O 5.448 9.601 8.046", "O 0.450 11.169 7.630", "O 3.863 4.727 5.438", "O 6.118 10.042 2.859", "O 3.324 7.655 5.102", "O 2.225 6.632 10.408", "O 1.888 2.744 4.090", "O 8.568 8.651 12.752", "O 0.552 8.803 5.606", "O 8.630 12.876 6.990", "O 10.771 7.311 3.184", "O 5.791 12.611 8.227", "O 7.529 2.002 8.559", "O 6.461 1.485 1.163", "O 1.126 11.172 10.530", "O 8.790 9.928 2.952", "O 7.760 10.896 5.643", "O 6.019 4.886 9.208", "O 12.566 10.962 3.379", "O 5.955 7.878 0.633", "O 9.173 0.214 4.057", "O 12.732 8.379 8.934", "O 6.566 10.326 12.349", "O 2.865 6.757 0.482", "O 11.546 4.306 8.268", "O 6.494 6.881 6.790", "O 2.149 0.503 9.106", "O 8.621 5.148 8.057", "O 2.510 10.609 4.007", "O 10.721 6.804 12.888", "O 7.639 6.209 11.879", "O 0.927 8.429 2.615", "O 9.631 1.650 1.476", "O 11.258 12.361 5.893", "O 3.558 11.605 6.658", "O 2.733 9.295 8.860", "O 10.708 10.120 8.057", "O 1.034 6.054 4.209", "O 4.514 7.273 2.602", "O 1.596 3.573 6.984", "O 1.244 11.200 0.853", "O 3.921 6.864 7.975", "O 0.307 8.118 12.310", "O 0.907 0.228 5.145", "O 8.343 3.685 0.292", "O 2.182 3.658 12.224", "O 8.119 2.948 3.365", "O 1.276 6.459 7.165", "O 10.611 9.512 5.343", "O 5.519 8.088 10.207", "O 8.162 8.182 4.688", "O 6.392 3.454 6.360", "O 3.484 2.469 1.343"], "greatest_shear_stress_from_being_held_cubic_GPa": 1.2}, "network_in_r²SCAN": {"percent_of_atoms_by_their_number_of_bonds": {"In": {"5": 50, "6": 50}, "Ga": {"4": 83, "5": 17}, "Zn": {"3": 4, "4": 58, "5": 38}, "O": {"3": 50, "4": 50}}, "bonds'_quartiles_Å": {"In–O": [2.102, 2.158, 2.231], "Ga–O": [1.834, 1.86, 1.896], "Zn–O": [1.945, 2.01, 2.073]}, "percent_of_linked_polyhedra_that_share": {"a corner": 81, "an edge": 19, "a face": 1}, "radius_of_a_cell's_widest_void_to_the_nuclei_Å": 2.6, "Bragg_strength": 0.16, "percent_of_crystal-like_atoms": 7, "mean_Bader_charges_e": {"In": 1.94, "Ga": 1.93, "Zn": 1.32, "O": -1.3}}, "edge_states_in_HSE06": {"highest_filled": {"atoms_that_it_is_spread_over": 10, "percent_on": {"In": 2, "Ga": 1, "Zn": 15, "O": 82}}, "lowest_empty": {"atoms_that_it_is_spread_over": 151, "percent_on": {"In": 22, "Ga": 12, "Zn": 15, "O": 50}}}, "warnings_on_these_values": ["permittivities: soft_polar_mode"], "values": {"gap, in eV": {"r²SCAN": 1.26, "TASK": 2.22, "HSE06": 2.38, "HISS": 3.27, "DD-PBE0": 3.33, "DD-RSH-CAM": 4.16, "G₀W₀ on r²SCAN": 2.86}, "valence edge against a reference at the O atoms, in eV": {"r²SCAN": -10.06, "TASK": -10.54, "HSE06": -10.89, "HISS": -11.88, "DD-PBE0": -11.49, "DD-RSH-CAM": -12.34}, "conduction edge against a reference at the O atoms, in eV": {"r²SCAN": -8.8, "TASK": -8.32, "HSE06": -8.51, "HISS": -8.61, "DD-PBE0": -8.16, "DD-RSH-CAM": -8.18}, "electron's effective mass, in m₀": {"r²SCAN": 0.236, "TASK": 0.291, "HSE06": 0.261}, "optical permittivity ε∞": {"r²SCAN": 4.01, "DD-PBE0": 3.6}, "ions' part of the static permittivity": {"r²SCAN": 9.6}, "density, in g/cm³": {"r²SCAN": 5.8}, "mean In–O bond, in Å": {"r²SCAN": 2.18}, "mean Ga–O bond, in Å": {"r²SCAN": 1.873}, "mean Zn–O bond, in Å": {"r²SCAN": 2.028}, "mean number of bonds of In": {"r²SCAN": 5.5}, "mean number of bonds of Ga": {"r²SCAN": 4.17}, "mean number of bonds of Zn": {"r²SCAN": 4.33}, "mean number of bonds of O": {"r²SCAN": 3.5}}, "ageing_in_r²SCAN": {"trials": 393, "of_which_lowered_the_cell": 6, "lower_forms_taken": 4, "each_cell's_fall_in_energy_eV": [0.55], "like_trials_afterwards_at_random_sites": 24, "falls_of_over_0.04_eV_in_those": []}, "note_on_the_runs": "A run of the ageing, or of its test, holds dozens to hundreds of relaxations, of which only the longest gives the steps and atoms below. A figure in a warning there is one run's.", "run_times": ["anneals by molecular dynamics, and relaxations with a learned potential, and not DFT, 7 runs (168 atoms): 95 to 1,214 s each on one shared H100.", "r²SCAN relaxation of the atoms and the volume, in our DFT code, 2 runs (168 atoms): 10 to 12 s each on one H200.", "r²SCAN relaxations that age the cell, in our DFT code, 2 runs (167 to 169 atoms): 275 to 1,215 s each on one H200.", "permittivities by perturbation theory, in r²SCAN and then DD-PBE0, in our DFT code (168 atoms): 166 s on one H200.", "single points in r²SCAN, TASK, HSE06, HISS, DD-PBE0, DD-RSH-CAM, with the search for lower states, in our DFT code (168 atoms): 213 s on one H200.", "G₀W₀ on r²SCAN, in our DFT code (168 atoms): 39 s on one H200.", "effective masses by perturbation theory, in r²SCAN, TASK and HSE06, in our DFT code (168 atoms): 26 s on one H200.", "r²SCAN relaxations that test the cell's ageing, in our DFT code (167 atoms): 114 s on one H200."]}